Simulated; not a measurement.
{"formula": "CsTaCl6", "space_group": "C2/c", "property": "band gap", "method": {"name": "HSE06, without phonons or spin–orbit coupling, but for the values that name the coupling", "program": "dft", "known_error": "We have no test on such crystals, and in our tests on other compounds of early transition metals HSE06 was usually wider than the measured gap, mostly an edge of absorption, by 0.4 to 1.0 eV."}, "notes": ["HSE06's band edges were sought on its k-mesh, at points where the ground state's bands lie at or near their edges, and where its own levels pointed to a narrower gap. So a place that symmetry doesn't fix is usually taken from those bands, and is only rough.", "The change that spin–orbit coupling makes to the gap is from HSE06 made self-consistent with it.", "Coordinates of k are in the reciprocal axes of the conventional cell."], "values": {"band_gap_eV": 4.03, "gap_type": "indirect, but nearly direct", "valence_top_at": "near k = (0, 0.15, 0)", "conduction_bottom_at": "zone-boundary point k = (0.5, 0.5, −0.5)", "least_direct_gap_eV": 4.05, "least_direct_gap_at": "zone-boundary point k = (0.5, 0.5, −0.5)", "band_gap_with_spin_orbit_eV": 3.95, "least_direct_gap_with_spin_orbit_eV": 3.97}, "structure": {"cell": {"a": 12.087, "b": 6.236, "c": 12.196, "beta": 101.45}, "sites": [["Cs", "4e", 0, 0.1069, 0.25], ["Ta", "4c", 0.25, 0.25, 0], ["Cl", "8f", 0.08, 0.3933, 0.897], ["Cl", "8f", 0.1513, 0.058, 0.538], ["Cl", "8f", 0.2148, 0.4156, 0.1636]], "relaxed_in": "r²SCAN+rVV10", "starting_structure": "a calculated one from the Materials Project"}, "ground_state": {"method": "r²SCAN+rVV10", "program": "dft", "energy_above_hull_meV_per_atom": 0, "band_gap_eV": 3.17, "band_gap_with_spin_orbit_eV": 3.08, "magnetic_order": "none"}, "run_times": {"this_property": ["HSE06 single point with band energies, 2 runs (16 atoms, 15 k-points): 12 s (bands at 2 k-points) and 13 s (bands at 6 k-points) on 16 vCPUs (AMD EPYC).", "HSE06+SOC single point with band energies (16 atoms, 15 k-points, bands at 2 k-points): 2.3 min on 32 vCPUs (Intel Xeon).", "Together these used 81 vCPU-minutes."]}}